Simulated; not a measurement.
{"formula": "Fe3Zn4", "space_group": "P6_3/m", "property": "magnetocrystalline anisotropy and orbital moments", "method": {"name": "r²SCAN with spin–orbit coupling, in the projected form, by second variation, summed by tetrahedra, without the spins' canting", "program": "dft", "known_error": "On 20 ferromagnetic metals in our tests, given their measured structures and orders, it had the measured easy direction for 16 and the anisotropy constant within a factor of two for 10, but another order can reverse its sign. r²SCAN has no unique form for spins that can tilt. On 60 random magnets with small cells, in the DFT code but with smearing, older PAW data and coarser k-meshes, the spin–orbit part in its multicollinear form, which we trust less, differed from the projected form's by a median of 21%, and had the other sign for 6."}, "notes": ["The anisotropy field is 2K/M, the magnetic hardness is √(K/μ₀M²), and the bound on the energy product is for a coercivity as large as that field.", "The anisotropy is for 0 K, and includes the dipolar energy. We haven't tested the orbital moments against measurements.", "An element's sites are numbered as they come in the structure.", "The remaining notes are on the crystal's structure and ground state.", "r²SCAN puts the magnetic metals Cr, Fe and Co too low in energy beside many of their compounds, so one that has been made can seem unstable, most of all where that element is among its competing phases.", "r²SCAN can give a metal moments that are too large, or that the real one lacks, and can choose the wrong order."], "structure": {"cell": {"a": 6.943, "c": 4.289}, "sites": [["Fe", "6h", 0.4849, 0.1018, 0.25], ["Zn", "2c", "1/3", "2/3", 0.25], ["Zn", "6h", 0.0519, 0.8063, 0.25]], "relaxed_in": "r²SCAN", "starting_structure": "a calculated one from the Open Quantum Materials Database"}, "values": {"anisotropy_constant_MJ_per_m3": 0.14, "anisotropy_energy_meV_per_magnetic_atom": 0.025, "easy_axis": "c", "direction_is_clear_of_the_k_point_error": true, "anisotropy_field_T": 0.34, "magnetic_hardness_parameter": 0.41, "bound_on_the_energy_product_kJ_per_m3": 181, "spin_magnetisation_T": 1.01, "orbital_moments_μB": {"spins along c": {"Fe": 0.053, "Zn1": -0.001}, "spins along a": {"Fe": 0.054, "Zn1": -0.002}}}, "ground_state": {"method": "r²SCAN", "program": "dft", "energy_above_hull_meV_per_atom": 33, "magnetic_order": "ferromagnetic"}, "notes_on_the_results": {"notes": ["Spin–orbit coupling is added to the collinear state by second variation. In r²SCAN the spin moments within atomic spheres are Fe 2.76, Zn1 −0.07, Zn2 −0.04 μB.", "The easy axis is c. Spins at right angles to it, along a, cost 0.0253 meV per magnetic atom more, so K = 0.136 MJ/m³, to within about 0.010 from the k-points and how they are summed.", "In meV per magnetic atom, the energy along a less that along c is made of +0.0232 from spin–orbit coupling in second variation with smearing, −0.0007 from removing the smearing and +0.0027 from the dipolar fields between the atoms (without a sample's shape). Half the change in each element's spin–orbit energy is Fe +0.0085, Zn +0.0154. That splits what two elements cause together equally between them, and would add up to the first part if second order were exact.", "Orbital moments are means over a site's atoms, projected on orthogonalised (Löwdin) atomic orbitals, in second variation, and positive where parallel to the atom's spin.", "The dipolar part is summed over the spin density of the run without spin–orbit coupling. It leaves out each atom's field on itself, taking an atom to be all the points that lie nearest to it. With touching spheres as the atoms, it would be +0.0024 meV per magnetic atom, in place of +0.0027.", "In its projected form, r²SCAN sees the spin density only along the direction that is being tested, so a tilt of the spins away from that direction has no exchange field. Symmetry lets the spins cant when they lie along some of these directions. The projected form leaves out the energy of that canting, which can exceed the whole anisotropy, and reverse its sign.", "The finest k-mesh has 1,944 points. The directions' energies are summed on it by tetrahedra, which have no smearing but converge more slowly with the k-mesh. The density, the spin and orbital moments and the elements' shares have a Gaussian smearing of 0.1 eV. The PAW data and the cutoff, of 561 eV, are the defaults of the DFT code."]}, "run_times": {"this_property": ["r²SCAN single point (14 atoms, 243 k-points, spin-polarised): 27 s on 4 vCPUs (Intel Xeon).", "NumPy and SciPy, dipolar sum over the spin density: 10 s on 4 vCPUs (Intel Xeon).", "r²SCAN single point with force-theorem magnetic anisotropy, continued from the converged state (14 atoms, 243 k-points, 1,944-point k-mesh for the non-self-consistent bands, spin-polarised): 6.2 min on 4 vCPUs (Intel Xeon).", "Together these used 27 vCPU-minutes."]}}